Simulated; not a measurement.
{"material": "Pt₃Ga on diamond(001)", "family": "contacts to diamond", "design": {"semiconductor": "diamond", "face": "(001)", "contact": "Pt3Ga", "termination": null}, "name": "Pt₃Ga on diamond(001)", "semiconductor": "diamond", "semiconductor_face": "(001)", "contact": "Pt3Ga", "contact_structure": "relaxed from COD 1523390", "contact_space_group": "P4/mbm", "spin": "none, so any magnetic order is left out", "terminating_element": null, "segregated_element": null, "method": "Periodic cells of alternating semiconductor and contact, each with two interfaces and its own orientation of the contact, which takes the strain. The learned potential PET-MAD chose each cell's endings and arrangement. Our DFT code then relaxed all but the semiconductor's middle in r²SCAN (PAW, 480 eV). A barrier joins r²SCAN's Fermi level to the bulk's HSE06 band edges through the electrostatic potential in that middle, with spin–orbit coupling in the valence edge. It and the interface energy are means of the cell's two interfaces. The interface energy is against the bulk semiconductor and the strained contact, whose strain energy is the learned potential's, at the chemical potentials given, which are in the middle of any range that is left free, and against the pure element for any added atoms. That with no reservoir has each cell at the potentials that favour it least, of those that the two crystals allow. A relaxation has settled once its forces are under 0.12 eV/Å and the next step promises under 0.03 eV, or once they are under 0.35 eV/Å and two steps have gained under 0.03 eV.", "check_against_measurements": {"summary": "This method failed its comparison with measurements on such contacts. Against published hole barriers of 38 contacts on bare or terminated diamond, it was 0.62 eV off (root mean square), and 0.31 eV too high on average. The difference between two contacts or terminations was 0.66 eV off, which ties with the 0.67 eV of predicting none. Compounds and interface energies are unchecked. That comparison came before terminated faces were made to keep their order, and a rerun of most of those cases was no better. The calculated gap is 5.30 eV, against a measured 5.47 (as quoted by Baumann and Nemanich, Journal of Applied Physics 83, 2072, 1998). So these values are this method's, and aren't known to be a real contact's.", "properties": {}}, "notes": ["with one cell, the barrier is that of the arrangement found, and another search could give a different one", "every interface is clean and at 0 K; the search lets the outer 3 to 4 Å of each crystal mix, which for a reactive metal can take up most or all of the contact, as that may be only 11 Å thick", "the search is short and can miss the lowest arrangement, and the barriers have no image lowering or band bending", "the k-mesh is shifted to leave out the zone's centre, so states at a band's very edge aren't sampled; a negative barrier means that the Fermi level lies in the band, and its size is rough", "VASP supplied the band edges' small steps from the k-mesh to the true extrema, and the spin–orbit shift"], "caution": "Some of these results are doubtful; see the notes after them.", "electron_barrier_eV": 4.79, "hole_barrier_eV": 0.51, "hse06_band_gap_eV": 5.3, "interface_energy_J_per_m2": 3.98, "interface_energy_with_no_reservoir_J_per_m2": 4.3, "values_are": "means over the cells", "cells_without_a_result": 0, "barrier_standard_error_eV": 0.14, "barrier_standard_error_is": "from the 0.14 eV by which such a contact's cells usually scatter", "chemical_potentials_against_the_elements_eV": {"C": 0.0, "Pt": -0.32, "Ga": -0.96}, "cells": [{"contact_face": "(001)", "contact_strains_percent": [2.4, 2.4], "area_angstrom2": 31.7, "formula": "C105Ga8Pt20", "electron_barrier_eV": 4.79, "hole_barrier_eV": 0.51, "interface_energy_J_per_m2": 3.98, "k_mesh": [6, 6, 1], "largest_force_eV_per_angstrom": 0.272, "relaxation_settled": true, "thickest_mixed_layer_angstrom": 0.0, "contact_atoms": 28, "contact_atoms_over_3.6_angstrom_from_the_semiconductors": 20, "structure_from_the_learned_potential": {"lattice_angstrom": [[2.518, 5.035, 0.0], [-5.035, 2.518, 0.0], [2.071, -1.59, 32.997]], "species": ["Pt", "Pt", "Pt", "Pt", "Ga", "Ga", "Pt", "Pt", "C", "C", "C", "C", "C", "C", "C", "C", "C", "C", "C", "C", "C", "C", "C", "C", "C", "C", "C", "C", "C", "C", "C", "C", "C", "C", "C", "C", "C", "C", "C", "C", "C", "C", "C", "C", "C", "C", "C", "C", "C", "C", "C", "C", "C", "C", "C", "C", "C", "C", "C", "C", "C", "C", "C", "C", "C", "C", "C", "C", "C", "C", "C", "C", "C", "C", "C", "C", "C", "C", "C", "C", "C", "C", "C", "C", "C", "C", "C", "C", "C", "C", "C", "C", "C", "C", "C", "C", "C", "C", "C", "C", "C", "C", "C", "C", "C", "C", "C", "C", "C", "C", "C", "C", "C", "Pt", "Pt", "Ga", "Ga", "Pt", "Pt", "Pt", "Pt", "Ga", "Ga", "Pt", "Pt", "Pt", "Pt", "Pt", "Pt", "Pt", "Pt", "Ga", "Ga"], "cartesian_positions_angstrom": [[0.176, 3.69, -13.627], [-2.336, 4.96, -13.608], [-1.072, 1.157, -13.507], [-3.586, 2.393, -13.346], [-2.828, 6.607, -11.732], [-2.123, 3.452, -11.667], [-0.099, 5.301, -11.321], [0.122, 2.264, -11.28], [0.014, 3.79, -9.851], [-2.525, 6.819, -9.745], [-2.495, 3.262, -9.725], [-2.51, 1.594, -9.687], [0.013, 0.921, -9.682], [-1.233, 3.704, -8.953], [1.26, 3.862, -8.964], [-1.276, 6.397, -8.908], [-3.743, 3.678, -8.894], [-1.247, 1.265, -8.858], [-1.282, 5.042, -8.081], [-3.736, 5.036, -8.086], [-1.189, 2.507, -7.978], [1.206, 5.054, -7.976], [-3.772, 2.517, -7.916], [-2.512, 5.044, -7.159], [-0.023, 5.039, -7.118], [0.042, 2.517, -7.126], [2.507, 5.044, -7.083], [-2.491, 2.521, -7.09], [-2.511, 3.788, -6.233], [-2.522, 6.298, -6.225], [0.003, 3.774, -6.23], [0.006, 1.269, -6.213], [-0.003, 6.298, -6.214], [-1.259, 3.777, -5.341], [-1.258, 6.291, -5.333], [-3.77, 3.783, -5.333], [1.258, 3.773, -5.338], [-1.257, 1.258, -5.329], [-3.776, 2.517, -4.448], [1.259, 5.031, -4.449], [1.255, 2.521, -4.442], [-1.254, 5.034, -4.446], [-1.263, 2.52, -4.447], [0.0, 5.036, -3.561], [-2.518, 2.518, -3.561], [-2.518, 5.036, -3.561], [0.0, 0.0, -3.561], [0.0, 2.518, -3.561], [0.0, 6.294, -2.67], [-2.518, 3.777, -2.67], [-2.518, 6.294, -2.67], [0.0, 1.259, -2.67], [0.0, 3.777, -2.67], [1.259, 3.777, -1.78], [-1.259, 1.259, -1.78], [-1.259, 3.777, -1.78], [-1.259, 6.294, -1.78], [-3.777, 3.777, -1.78], [1.259, 5.036, -0.89], [-1.259, 2.518, -0.89], [-1.259, 5.036, -0.89], [-3.777, 2.518, -0.89], [1.259, 2.518, -0.89], [-2.518, 5.036, 0.0], [0.0, 0.0, 0.0], [0.0, 2.518, 0.0], [0.0, 5.036, 0.0], [-2.518, 2.518, 0.0], [-2.518, 6.294, 0.89], [0.0, 1.259, 0.89], [0.0, 3.777, 0.89], [-2.518, 1.259, 0.89], [-2.518, 3.777, 0.89], [-1.259, 3.777, 1.78], [-1.259, 6.294, 1.78], [-3.777, 3.777, 1.78], [1.259, 3.777, 1.78], [-1.259, 1.259, 1.78], [-1.259, 5.036, 2.67], [-3.777, 2.518, 2.67], [1.259, 2.518, 2.67], [1.259, 5.036, 2.67], [-1.259, 2.518, 2.67], [0.0, 2.518, 3.561], [0.0, 5.036, 3.561], [-2.518, 2.518, 3.561], [-2.518, 5.036, 3.561], [0.0, 0.0, 3.561], [-2.521, 6.292, 4.442], [-2.512, 3.777, 4.445], [-0.005, 1.276, 4.458], [0.008, 6.285, 4.453], [0.001, 3.771, 4.458], [-3.774, 3.796, 5.315], [-1.259, 6.277, 5.319], [-1.257, 3.74, 5.355], [1.26, 3.804, 5.354], [-1.259, 1.257, 5.392], [-3.776, 2.523, 6.143], [1.268, 2.576, 6.202], [-1.262, 4.97, 6.204], [1.258, 5.064, 6.305], [-1.262, 2.486, 6.312], [-2.52, 5.036, 7.08], [-2.619, 2.501, 7.126], [-4.94, 2.541, 7.13], [-0.066, 5.026, 7.184], [0.081, 2.54, 7.196], [-2.862, 3.78, 7.91], [-2.185, 6.298, 7.912], [-0.51, 6.287, 7.949], [0.516, 1.271, 7.969], [0.013, 3.781, 8.078], [-1.495, 3.685, 9.484], [1.51, 3.879, 9.562], [-0.309, 5.964, 9.869], [0.266, 1.443, 9.986], [-4.055, 2.077, 11.632], [-2.774, 4.59, 11.682], [-0.213, 3.369, 11.828], [-1.453, 0.824, 11.887], [0.509, 1.518, 13.552], [-0.958, 5.256, 13.525], [-2.164, 2.764, 13.728], [1.708, 3.928, 13.777], [-0.098, 2.855, 15.635], [0.526, 5.701, 15.535], [-2.277, 4.738, 15.681], [-4.172, 2.564, 15.61], [1.614, 4.055, 17.463], [-2.137, 2.632, 17.495], [0.349, 1.402, 17.694], [-0.876, 5.35, 17.684]]}, "structure_relaxed_in_r2scan": {"lattice_angstrom": [[2.518, 5.035, 0.0], [-5.035, 2.518, 0.0], [1.704, -1.546, 32.872]], "species": ["Pt", "Pt", "Pt", "Pt", "Ga", "Ga", "Pt", "Pt", "C", "C", "C", "C", "C", "C", "C", "C", "C", "C", "C", "C", "C", "C", "C", "C", "C", "C", "C", "C", "C", "C", "C", "C", "C", "C", "C", "C", "C", "C", "C", "C", "C", "C", "C", "C", "C", "C", "C", "C", "C", "C", "C", "C", "C", "C", "C", "C", "C", "C", "C", "C", "C", "C", "C", "C", "C", "C", "C", "C", "C", "C", "C", "C", "C", "C", "C", "C", "C", "C", "C", "C", "C", "C", "C", "C", "C", "C", "C", "C", "C", "C", "C", "C", "C", "C", "C", "C", "C", "C", "C", "C", "C", "C", "C", "C", "C", "C", "C", "C", "C", "C", "C", "C", "C", "Pt", "Pt", "Ga", "Ga", "Pt", "Pt", "Pt", "Pt", "Ga", "Ga", "Pt", "Pt", "Pt", "Pt", "Pt", "Pt", "Pt", "Pt", "Ga", "Ga"], "cartesian_positions_angstrom": [[0.464, 3.532, -13.687], [-2.001, 4.833, -13.608], [-0.802, 0.957, -13.466], [-3.293, 2.209, -13.406], [-2.658, 6.559, -11.767], [-2.261, 3.484, -11.616], [-0.072, 5.269, -11.38], [0.123, 2.319, -11.294], [-0.0, 3.784, -9.826], [-2.528, 6.792, -9.761], [-2.515, 3.294, -9.716], [-2.519, 1.577, -9.688], [-0.005, 0.943, -9.687], [-1.248, 3.715, -8.95], [1.248, 3.841, -8.968], [-1.275, 6.379, -8.912], [-3.769, 3.691, -8.897], [-1.263, 1.256, -8.861], [-1.291, 5.043, -8.075], [-3.75, 5.026, -8.078], [-1.209, 2.505, -7.978], [1.208, 5.043, -7.982], [-3.778, 2.516, -7.926], [-2.522, 5.034, -7.16], [-0.026, 5.035, -7.13], [0.026, 2.515, -7.127], [2.502, 5.033, -7.093], [-2.504, 2.517, -7.086], [-2.519, 3.784, -6.232], [-2.521, 6.288, -6.233], [0.001, 3.776, -6.232], [0.006, 1.256, -6.219], [-0.005, 6.291, -6.224], [-1.263, 3.777, -5.343], [-1.257, 6.292, -5.339], [-3.776, 3.777, -5.334], [1.262, 3.776, -5.339], [-1.261, 1.259, -5.339], [-3.778, 2.515, -4.448], [1.261, 5.038, -4.449], [1.257, 2.517, -4.447], [-1.258, 5.037, -4.451], [-1.261, 2.517, -4.45], [0.0, 5.036, -3.561], [-2.518, 2.518, -3.561], [-2.518, 5.036, -3.561], [0.0, 0.0, -3.561], [0.0, 2.518, -3.561], [0.0, 6.294, -2.67], [-2.518, 3.777, -2.67], [-2.518, 6.294, -2.67], [0.0, 1.259, -2.67], [0.0, 3.777, -2.67], [1.259, 3.777, -1.78], [-1.259, 1.259, -1.78], [-1.259, 3.777, -1.78], [-1.259, 6.294, -1.78], [-3.777, 3.777, -1.78], [1.259, 5.036, -0.89], [-1.259, 2.518, -0.89], [-1.259, 5.036, -0.89], [-3.777, 2.518, -0.89], [1.259, 2.518, -0.89], [-2.518, 5.036, 0.0], [0.0, 0.0, 0.0], [0.0, 2.518, 0.0], [0.0, 5.036, 0.0], [-2.518, 2.518, 0.0], [-2.518, 6.294, 0.89], [0.0, 1.259, 0.89], [0.0, 3.777, 0.89], [-2.518, 1.259, 0.89], [-2.518, 3.777, 0.89], [-1.259, 3.777, 1.78], [-1.259, 6.294, 1.78], [-3.777, 3.777, 1.78], [1.259, 3.777, 1.78], [-1.259, 1.259, 1.78], [-1.259, 5.036, 2.67], [-3.777, 2.518, 2.67], [1.259, 2.518, 2.67], [1.259, 5.036, 2.67], [-1.259, 2.518, 2.67], [0.0, 2.518, 3.561], [0.0, 5.036, 3.561], [-2.518, 2.518, 3.561], [-2.518, 5.036, 3.561], [0.0, 0.0, 3.561], [-2.522, 6.299, 4.445], [-2.514, 3.773, 4.442], [-0.004, 1.266, 4.454], [0.007, 6.288, 4.452], [0.003, 3.778, 4.456], [-3.775, 3.794, 5.311], [-1.257, 6.281, 5.312], [-1.254, 3.745, 5.35], [1.258, 3.804, 5.355], [-1.256, 1.257, 5.383], [-3.78, 2.523, 6.146], [1.274, 2.569, 6.202], [-1.27, 4.981, 6.201], [1.265, 5.065, 6.305], [-1.265, 2.488, 6.303], [-2.517, 5.037, 7.086], [-2.607, 2.507, 7.112], [-4.951, 2.532, 7.134], [-0.06, 5.029, 7.184], [0.073, 2.523, 7.19], [-2.841, 3.778, 7.903], [-2.195, 6.294, 7.917], [-0.492, 6.296, 7.955], [0.501, 1.263, 7.984], [0.016, 3.774, 8.045], [-1.447, 3.73, 9.488], [1.492, 3.864, 9.601], [-0.093, 6.441, 9.834], [0.239, 1.305, 9.991], [-4.144, 1.927, 11.655], [-2.897, 4.49, 11.616], [-0.303, 3.222, 11.849], [-1.544, 0.628, 11.859], [0.39, 1.336, 13.495], [-1.066, 5.105, 13.455], [-2.263, 2.635, 13.597], [1.611, 3.79, 13.787], [-0.236, 2.708, 15.557], [0.421, 5.624, 15.434], [-2.37, 4.55, 15.604], [-4.212, 2.44, 15.547], [1.524, 3.924, 17.29], [-2.212, 2.515, 17.476], [0.245, 1.272, 17.622], [-0.953, 5.24, 17.563]]}}], "notes_on_the_results": {"notes": ["at hole barriers under 0.59 eV the Fermi level is inside r²SCAN's own valence band, whose holes may hold the barrier up", "the search could add or remove atoms at the chemical potentials given, as if from a reservoir, and the interface energy includes what that gained; had the two crystals been their only source, with pure elements left over, the same cells would give 4.30 J/m², or less if those elements reacted in turn"]}, "run_times": ["structure search with the learned potential PET-MAD (133 atoms): 585 s on 16 vCPUs (Intel Xeon).", "r²SCAN relaxation in our DFT code (133 atoms): 197 s on 16 vCPUs (AMD EPYC).", "r²SCAN single point in our DFT code (133 atoms): 716 s on 16 vCPUs (Intel Xeon)."]}